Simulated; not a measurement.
{"formula": "MnZnGa2", "space_group": "P4/mmm", "property": "electric field gradients and quadrupole couplings", "method": {"name": "r²SCAN", "program": "dft", "known_error": "In our tests on 74 crystals, none a known magnet or with a U, 83 quadrupole couplings lay typically 10% from the measured ones, but small ones can be far off, and in four salts with nearly degenerate d orbitals Fe's Mössbauer splittings were mostly 1.6 to 3 times too large."}, "notes": ["The gradients are for atoms at rest. Vzz is the tensor's principal value of largest size. A coupling is the size of eQVzz/h, for the isotope's tabulated quadrupole moment Q (Stone, IAEA, INDC(NDS)-0833, 2021).", "The gradients are those of the magnetic state, whose order, uneven filling of the orbitals or slight distortion can give a site a gradient or an asymmetry that the structure's symmetry forbids. Where it makes a site's atoms differ, the largest is given. An NQR line leaves out the hyperfine field of that order, which would split it.", "The remaining notes are on the crystal's structure and ground state.", "r²SCAN can give a metal moments that are too large, or that the real one lacks, and can choose the wrong order."], "caution": "Some of these results are doubtful; see the notes after them.", "structure": {"cell": {"a": 3.924, "c": 3.818}, "sites": [["Mn", "1a", 0, 0, 0], ["Zn", "1c", 0.5, 0.5, 0], ["Ga", "2e", 0, 0.5, 0.5]], "relaxed_in": "r²SCAN", "starting_structure": "a calculated one from the Alexandria database"}, "values": {"sites": {"Mn": {"Vzz_1e21_V_per_m2": 0.58, "asymmetry": 0.0, "isotope": "55Mn", "quadrupole_coupling_size_MHz": 4.66, "highest_NQR_line_MHz": 1.4}, "Zn": {"Vzz_1e21_V_per_m2": 2.13, "asymmetry": 0.0, "isotope": "67Zn", "quadrupole_coupling_size_MHz": 6.29, "highest_NQR_line_MHz": 1.89}, "Ga": {"Vzz_1e21_V_per_m2": 4.26, "asymmetry": 0.36, "Vzz_axis": "at right angles to c", "isotope": "69Ga", "quadrupole_coupling_size_MHz": 17.6, "highest_NQR_line_MHz": 9.01}}}, "ground_state": {"method": "r²SCAN", "program": "dft", "energy_above_hull_meV_per_atom": 18, "magnetic_order": "antiferromagnetic"}, "notes_on_the_results": {"notes": ["By Löwdin's projections, Ga's p orbital along the axis of Vzz holds 0.80 electrons, and the two across it 0.93 each on average. These counts move charge from anions to cations, so they compare only between sites with like neighbours, and to about 0.03 electron. In our tests an imbalance of under 0.2 electron followed the gradient poorly.", "At Mn and Zn, a coarser mesh of k-points may change the gradient by up to a quarter, or by 0.04 × 10²¹ V/m² where it is small."]}, "run_times": {"this_property": ["r²SCAN single point with electric field gradients, 2 runs (8 atoms, spin-polarised): 9 s (1,536 k-points) and 30 s (15×15×15 k-mesh) on 16 vCPUs.", "r²SCAN single point (8 atoms, 9×9×9 k-mesh, spin-polarised): 59 s on 4 vCPUs (Intel Xeon).", "Together these used 14 vCPU-minutes."]}}